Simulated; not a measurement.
{"formula": "CaNiF4", "space_group": "C2/c", "property": "band gap and magnetic moments under pressure", "method": {"name": "r²SCAN+U (U = 2.4 eV on Ni), from cells of slightly less and more volume with the shape and atoms relaxed, at 0 K", "program": "dft", "known_error": "In our tests of r²SCAN on nine mostly stiff crystals without moments, the gap's dE/d ln V was on average 1.0 eV from the measured one and its dE/dP 7 meV per GPa, though a soft crystal's error per GPa can be many times that, and those tests say nothing of a magnet's slopes."}, "notes": ["The remaining notes are on the crystal's structure and ground state.", "In our tests on five chlorides and bromides, the gap in r²SCAN with a U was up to 1.5 eV too narrow. We have tested no fluoride, whose gap may be several eV too narrow.", "r²SCAN+U can choose the wrong magnetic order, or give one to a crystal that really has none."], "caution": "Some of these results are doubtful; see the notes after them.", "values": {"gap_slope_with_pressure_meV_per_GPa": 0.6, "gap_slope_with_log_volume_eV": -0.05, "least_direct_gap_slope_with_log_volume_eV": 0.14, "log_moment_slope_with_log_volume": 0.0, "hydrostatic_bulk_modulus_GPa": 84.7}, "structure": {"cell": {"a": 6.873, "b": 10.827, "c": 5.104, "beta": 128.38}, "sites": [["Ca", "4e", 0, 0.1396, 0.25], ["Ni", "4e", 0, 0.5827, 0.25], ["F", "8f", 0.1509, 0.2921, 0.6506], ["F", "8f", 0.2405, 0.4663, 0.242]], "relaxed_in": "r²SCAN+U (U = 2.4 eV on Ni)", "starting_structure": "a calculated one from the Alexandria database"}, "ground_state": {"method": "r²SCAN+U", "program": "dft", "energy_above_hull_meV_per_atom": 48, "band_gap_eV": 5.0, "magnetic_order": "ferromagnetic", "kind_of_order_is_decided_in_this_method": false}, "notes_on_the_results": {"notes": ["With 2% less and more volume (steps of 0.02 in ln V), and the shape and atoms relaxed, in the same magnetic order, the pressure changes by +1.78 and −1.61 GPa, which is a bulk modulus of 84.7 GPa. Each 1% of volume changes a by 0.34%, b by 0.47% and c by 0.21%, and the angles too.", "The r²SCAN+U gap changes by +2 meV when squeezed and by 0 meV when stretched, so dE/d ln V is −0.05 eV and dE/dP is 0.6 meV per GPa. The two sides differ, so that slope is rough.", "The least direct gap changes by −2 meV when squeezed and by +4 meV when stretched, so its dE/d ln V is 0.14 eV and its dE/dP is −1.6 meV per GPa.", "The integral of the spin density's size, which is 0.34 μB per atom, changes by +0.01% when squeezed and by 0.00% when stretched, so d ln m/d ln V is 0.00. The net moment doesn't change.", "A slope of under 1 eV in the volume is within the method's error, so even its sign is unsure.", "The remaining notes are on the crystal's structure and ground state.", "The magnetic order is undecided, since the lowest states are too close to rank with confidence."]}, "run_times": {"this_property": ["r²SCAN+U relaxation in a fixed cell, 7 runs (12 atoms, 288 k-points, spin-polarised): from 16 s (1 step) to 30 s (4 steps) on 16 vCPUs (AMD EPYC), summing to 2.8 min.", "r²SCAN+U single point with band energies, 3 runs (12 atoms, 288 k-points, bands at 82 k-points, spin-polarised): 12 to 17 s each on 16 vCPUs (AMD EPYC), summing to 43 s.", "Together these used 57 vCPU-minutes."]}}